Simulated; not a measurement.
{"material": "amorphous Al₅₆B₂₉Ca₁₅ oxide", "family": "silicate glasses and oxynitrides", "design": {"base": "Al", "second": "B", "second_percent": 29, "third": "Ca", "third_percent": 15, "fourth": null, "fourth_percent": 0, "nitrogen": 0}, "nominal_atomic_percent": {"Al": 23.09, "B": 11.96, "Ca": 6.19, "O": 58.76}, "method": "The learned potential PET-MAD-S 1.6 cooled 6 melts of about 100 atoms (starting temperature 3500 to 4000 K) at 97 to 110 K/ps, with its pressure corrected to DFT's, to 45% of their starting temperature, and then to 300 K in a few ps. r²SCAN+rVV10 then relaxed each glass's atoms and volume at 0 K. Springs kept the hot anions from pairing. So fast a quench leaves more disorder than a real glass has, and the composition may really crystallise or unmix. VASP then calculated the cells in r²SCAN+rVV10 at one k-point, without spin. A cell counts as relaxed if no force is over 0.15 eV/Å. A learned potential proposes how the ions follow a strain or a field, and directions in which it slides are pinned. That can leave one cell's modulus a fifth too high. The moduli are Voigt's averages, an upper bound. Neighbours are counted within 1.32 times the cation's usual distance to its three nearest anions, and their means are over the cations. The mean bond length averages each kind of bond's median. The formation energy is from the elements' crystals and molecules, whose runs had their own cutoff and k-meshes, with no correction. The electrons' responses are plain r²SCAN's. The spectrum is of independent electrons on a finer mesh, with the empty bands raised by HSE06's shift. Tauc's line is fitted where α is 30,000 to 200,000 per cm, and no gap is given where it ends well below the cells' lowest transitions. The index is at 633 nm, from ε∞ in a finite field, with that spectrum's dispersion.", "check_against_measurements": {"summary": "Against measurements on dense films and bulk glasses of oxides and oxynitrides, this method's mean error, and its root-mean-square error in a change, were: density 1% low and 5% (45 cases); Young's modulus 18% low and 21% (29 cases); index 1% high and 3% (34 cases); dielectric constant κ 3% low and 37% (76 cases); Tauc gap 13% low and 23% (31 cases, and 1 with no value). Over amorphous materials of all sorts, they were 1% high and 2% for 50 bond lengths, and 1% high and 13% for 53 coordination numbers. No formation energy or thermal conductivity was compared.", "properties": {"density": {"bar": "met", "least_change_taken_as_resolved": "12%"}, "Young's modulus": {"bar": "missed, with an error in a change of 21% (23% among films), against a bar of 11% and 64% for predicting no change", "least_change_taken_as_resolved": "26%"}, "refractive index": {"bar": "missed, with an error in a change of 4.1% among films, against a bar of 3.5% and 19% for predicting no change", "least_change_taken_as_resolved": "7%"}, "dielectric constant κ": {"bar": "missed, with an error in a change of 37% (45% among films), against a bar of 15% and 90% for predicting no change", "least_change_taken_as_resolved": "45%"}, "Tauc gap": {"bar": "missed, with an error in a change of 23%, against a bar of 9% and 39% for predicting no change", "least_change_taken_as_resolved": "26%"}, "mean bond length": {"bar": "missed, with an error in a change of 2.7% among films, against a bar of 2% and 22% for predicting no change", "least_change_taken_as_resolved": "4%"}, "mean coordination number": {"bar": "missed, with an error in a change of 13% (15% among films), against a bar of 10% and 69% for predicting no change", "least_change_taken_as_resolved": "17%"}}}, "density_g_per_cm3": {"mean": 2.76, "standard_error": 0.027, "cells": 6}, "youngs_modulus_gpa": {"mean": 89.454, "standard_error": 2.915, "cells": 6}, "refractive_index": {"mean": 1.62, "standard_error": 0.005, "cells": 4}, "static_dielectric_constant": {"mean": 7.81, "standard_error": 0.193, "cells": 4}, "tauc_gap_ev": {"mean": 6.166, "standard_error": 0.041, "cells": 4}, "mean_coordination": {"mean": 4.36, "standard_error": 0.018, "cells": 6}, "mean_bond_length_angstrom": {"mean": 1.848, "standard_error": 0.003, "cells": 6}, "formation_energy_ev_per_atom": {"mean": -3.057, "standard_error": 0.008, "cells": 6}, "reuss_lower_bound_on_youngs_modulus_gpa": 74.668, "neighbours": {"Al": {"O": {"number": 4.435, "median_distance_angstrom": 1.788}}, "B": {"O": {"number": 3.069, "median_distance_angstrom": 1.377}}, "Ca": {"O": {"number": 6.595, "median_distance_angstrom": 2.425}}, "O": {"Al": {"number": 1.739, "median_distance_angstrom": 1.788}, "B": {"number": 0.628, "median_distance_angstrom": 1.377}, "Ca": {"number": 0.693, "median_distance_angstrom": 2.425}}}, "spectrum": {"note": "Near and below the gap it includes the defect states that so fast a quench leaves.", "photon_energy_ev": [5.2, 5.7, 6.2, 6.7, 7.2, 7.7, 8.2, 8.7, 9.2], "epsilon_2": [0.0, 0.004, 0.036, 0.095, 0.245, 0.428, 0.709, 1.039, 1.508]}, "notes_on_the_results": {"remarks": ["HSE06's highest filled and lowest empty levels at Γ, which may be a defect's, lie 5.45, 5.35, 5.43, 5.90 eV apart in the cells. It puts the six levels on each side of the gap 1.19 eV further apart, on average, than r²SCAN does.", "Tauc's line is fitted to the cells' mean r²SCAN spectrum of independent electrons, raised by that much, where α is 30,000 to 200,000 cm⁻¹. α first reaches 10,000 cm⁻¹ at 6.50 eV and 100,000 cm⁻¹ at 7.85 eV.", "The cells' own indices are 1.618, 1.616, 1.635, 1.611, and those cells' mean density is 2.734 g/cm³."]}, "run_times": ["melt and quench on the learned potential PET-MAD-S 1.6 (with VASP's single points, to correct its pressure), 6 runs (97 to 102 atoms): 5,589 to 6,429 s each on 4 vCPUs (AMD EPYC).", "r²SCAN+rVV10 relaxation in VASP, 6 runs (97 to 102 atoms): 194 to 760 s each on 16 vCPUs (AMD EPYC, Intel Xeon).", "r²SCAN response to a field in VASP, 4 runs (97 to 102 atoms): 1,021 to 1,545 s each on 16 vCPUs (AMD EPYC).", "r²SCAN+rVV10 force constants in VASP, 4 runs (97 to 102 atoms): 460 to 648 s each on 16 vCPUs (AMD EPYC, Intel Xeon).", "r²SCAN+rVV10 elastic constants in VASP, 6 runs (97 to 102 atoms): 667 to 984 s each on 16 vCPUs (AMD EPYC, Intel Xeon).", "HSE06 levels in VASP, 4 runs (97 to 102 atoms): 151 to 230 s each on 16 vCPUs (AMD EPYC).", "r²SCAN optical spectrum in VASP, 4 runs (97 to 102 atoms): 513 to 798 s each on 16 vCPUs (AMD EPYC, Intel Xeon)."]}